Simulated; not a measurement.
{"formula": "C11H18N2O2", "space_group": "P-1", "property": "effective masses", "method": {"name": "r²SCAN+rVV10 without spin–orbit coupling or phonons, as the bare bands' conductivity masses, averaged over each edge's carriers at 300 K", "program": "The DFT code and BoltzTraP2 26.3.1"}, "notes": ["A carrier's mass is the harmonic mean over directions.", "The distance to the next band is the least at one k-point, among the states within 0.1 eV of the edge.", "A density-of-states mass gives the effective density of states at 300 K, and can lie under the conductivity mass where a band isn't parabolic.", "Values are capped at 50 mₑ. A heavier mass is only rough, and the interpolation's noise can make it far too light.", "Coordinates of k are in the reciprocal axes of the conventional cell.", "The remaining notes are on the crystal's structure and ground state.", "In a crystal of molecules, the gap in r²SCAN+rVV10 was typically 35 to 45% narrower than by G₀W₀ in our tests."], "caution": "Some of these results are doubtful; see the notes after them.", "structure": {"cell": {"a": 5.896, "b": 9.643, "c": 9.791, "alpha": 109.31, "beta": 90.18, "gamma": 96.03}, "sites": [["C", "2i", 0.0016, 0.1306, 0.2839], ["C", "2i", 0.0283, 0.7008, 0.1577], ["C", "2i", 0.0427, 0.4751, 0.7005], ["C", "2i", 0.0925, 0.0343, 0.7691], ["C", "2i", 0.1061, 0.8657, 0.2088], ["C", "2i", 0.1327, 0.3498, 0.7395], ["C", "2i", 0.25, 0.9169, 0.3507], ["C", "2i", 0.264, 0.9097, 0.1018], ["C", "2i", 0.2629, 0.1393, 0.294], ["C", "2i", 0.3742, 0.3967, 0.8065], ["C", "2i", 0.3869, 0.2935, 0.3424], ["H", "2i", 0.0319, 0.5704, 0.7983], ["H", "2i", 0.0475, 0.815, 0.7914], ["H", "2i", 0.0555, 0.3289, 0.9496], ["H", "2i", 0.0593, 0.8117, 0.6093], ["H", "2i", 0.1261, 0.5606, 0.3532], ["H", "2i", 0.1387, 0.2566, 0.6388], ["H", "2i", 0.1559, 0.5125, 0.6283], ["H", "2i", 0.1803, 0.6426, 0.142], ["H", "2i", 0.1884, 0.0651, 0.8725], ["H", "2i", 0.2076, 0.0596, 0.6913], ["H", "2i", 0.3286, 0.3581, 0.4476], ["H", "2i", 0.3539, 0.3478, 0.2641], ["H", "2i", 0.3786, 0.4999, 0.8981], ["H", "2i", 0.4513, 0.1067, 0.4699], ["H", "2i", 0.4339, 0.3129, 0.8462], ["H", "2i", 0.4594, 0.1017, 0.0996], ["H", "2i", 0.4294, 0.7106, 0.6488], ["H", "2i", 0.4949, 0.4142, 0.7279], ["O", "2i", 0.3028, 0.8327, 0.4141], ["O", "2i", 0.3183, 0.8211, 0.9865], ["N", "2i", 0.3175, 0.0628, 0.3945], ["N", "2i", 0.3352, 0.0549, 0.1501]], "relaxed_in": "r²SCAN+rVV10", "starting_structure": "a measured one from the Crystallography Open Database"}, "values": {"electron_mass_mₑ": 22, "electron_masses_by_direction_mₑ": {"along a": 9.2, "at 3° from c": 48, "at 3° from the normal to the ac plane": "over 50"}, "electron_density_of_states_mass_mₑ": 13, "effective_density_of_conduction_states_at_300_K_per_cm3": 1.2e+21, "conduction_bottom_at": "zone-boundary point k = (0, 0, 0.5)", "distance_to_the_next_conduction_band_eV": 0.03, "hole_mass_mₑ": 7.0, "hole_masses_by_direction_mₑ": {"along c": 2.5, "at 3° from the normal to the bc plane": "over 50", "at 4° from the normal to the ac plane": "over 50"}, "hole_density_of_states_mass_mₑ": 9.1, "effective_density_of_valence_states_at_300_K_per_cm3": 6.9e+20, "valence_top_at": "zone-boundary point k = (0, 0.5, 0)", "distance_to_the_next_valence_band_eV": 0.12}, "ground_state": {"method": "r²SCAN+rVV10", "program": "dft", "energy_above_hull_meV_per_atom": 93, "magnetic_order": "none"}, "notes_on_the_results": {"notes": ["Electrons, whose edge lies at the zone-boundary point k = (0, 0, 0.5): 9.22 mₑ along a, 47.5 at 3° from c and 160 at 3° from the normal to the ac plane, with a harmonic mean of 22.1. Their density-of-states mass, with all bands and valleys, is 13.0 mₑ. At the edge's own wavevector, the next band lies 0.12 eV higher. Among the states within 0.1 eV of the edge, that vertical distance falls to about 0.03 eV.", "Holes, whose edge lies at the zone-boundary point k = (0, 0.5, 0): 2.47 mₑ along c, 68 at 3° from the normal to the bc plane and 110 at 4° from the normal to the ac plane, with a harmonic mean of 7.01. Their density-of-states mass, with all bands and valleys, is 9.11 mₑ. At the edge's own wavevector, the next band lies 0.31 eV lower. Among the states within 0.1 eV of the edge, that vertical distance falls to about 0.12 eV.", "HSE06 puts the conduction bottom at Γ, so the electrons' masses may differ from these.", "The remaining notes are on the crystal's structure and ground state.", "Its volume ends 5% smaller than in the measured structure from which it began. The calculation leaves out thermal and zero-point expansion."], "on_the_method": {"known_error": "We have no test on crystals of molecules or on bands as narrow as its electrons' and holes', whose masses depend strongly on the functional, and whose real carriers often hop as small polarons."}}, "run_times": {"this_property": ["r²SCAN+rVV10 single point with band energies, 6 runs (66 atoms, 24 k-points): from 10 s (bands at 1 k-point) to 37 s (bands at 320 k-points) on 16 vCPUs, summing to 2.6 min.", "BoltzTraP2, band interpolation and Boltzmann transport (66 atoms, 6 bands, 598 irreducible k-points): 6 s on 4 vCPUs (AMD EPYC).", "Together these used 43 vCPU-minutes."]}}